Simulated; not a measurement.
{"formula": "C8H5NOS2", "space_group": "Pna2_1", "property": "refractive index and optical absorption", "method": {"name": "r²SCAN+rVV10 by independent particles, moved to HSE06's gap, without excitons, local fields, phonons or spin–orbit coupling", "program": "dft", "known_error": "In our tests on three crystals of molecules or rare-gas atoms the refractive index was 6 to 9% too high, partly because their relaxed cells are denser than the measured ones."}, "notes": ["Local fields, which are strong in a molecule or a molecular ion, would lower the index most along its bonds, and can halve the birefringence, though they hardly changed a carbonate's.", "The onsets rest on HSE06's gap, which is too narrow in such crystals, and leave out excitons, which lower a real edge and so take back much of that error, or reverse it. In our two tests, that gap lay 0.3 and 0.4 eV above the measured edge of absorption.", "Coordinates of k are in the reciprocal axes of the conventional cell.", "The remaining notes are on the crystal's structure and ground state.", "In a crystal of molecules, the gap in r²SCAN+rVV10 was typically 35 to 45% narrower than by G₀W₀ in our tests."], "structure": {"cell": {"a": 11.069, "b": 5.376, "c": 12.976}, "sites": [["C", "4a", 0.0061, 0.0417, 0], ["C", "4a", 0.0386, 0.5535, 0.3363], ["C", "4a", 0.0431, 0.8621, 0.0699], ["C", "4a", 0.0683, 0.3875, 0.8803], ["C", "4a", 0.0945, 0.1935, 0.9556], ["C", "4a", 0.115, 0.7685, 0.7612], ["C", "4a", 0.165, 0.8379, 0.0938], ["C", "4a", 0.2454, 0.0009, 0.0472], ["H", "4a", 0.023, 0.2547, 0.6077], ["H", "4a", 0.0889, 0.9336, 0.4817], ["H", "4a", 0.1236, 0.6456, 0.3533], ["H", "4a", 0.1586, 0.4936, 0.5643], ["H", "4a", 0.1976, 0.6983, 0.147], ["O", "4a", 0.1621, 0.9414, 0.7169], ["N", "4a", 0.2122, 0.174, 0.9798], ["S", "4a", 0.0414, 0.3109, 0.2499], ["S", "4a", 0.1932, 0.5636, 0.8436]], "relaxed_in": "r²SCAN+rVV10", "starting_structure": "a measured one from the Crystallography Open Database"}, "values": {"refractive_index_at_long_wavelengths": 1.98, "electronic_permittivity": 3.9, "refractive_index_at_589_nm": 2.07, "refractive_index_at_589_nm_by_polarisation": {"along a": 2.14, "along b": 2.07, "along c": 2.0}, "birefringence_at_long_wavelengths": 0.147, "birefringence_at_589_nm": 0.137, "abbe_number": 12, "onset_of_direct_absorption_at_1_per_μm_eV": 3.67, "onset_above_band_gap_eV": 0.02, "onset_of_direct_absorption_at_10_per_μm_eV": 3.72, "direct_absorption_at_589_nm_per_μm": 0, "efficiency_of_an_ideal_solar_cell_0.5_μm_thick_by_direct_absorption_percent": 0.6}, "ground_state": {"method": "r²SCAN+rVV10", "program": "dft", "energy_above_hull_meV_per_atom": 258, "magnetic_order": "none"}, "notes_on_the_results": {"notes": ["Every transition is moved up by 0.71 eV, which makes the least direct gap 3.67 eV, as in HSE06. That is also its band gap, to within 0.02 eV.", "The transition across r²SCAN+rVV10's least direct gap, at a point near k = (0.19, 0, 0), is weak: its Kane energy 2|p|²/m is 0.68 eV, as a mean over polarisations (0.63 along a, 0.02 along b and 1.4 along c). That is summed over the 2 transitions within about 0.03 eV of the lowest. The first transition at that point whose mean Kane energy is 1 eV or more lies 0.15 eV higher. But absorption is strong just above that gap, so the transition across the least direct gap doesn't describe the edge.", "The polarisations' onsets lie close together: their spread, from where one reaches 1 per μm to where all do, is 0.04 eV.", "Up to 11 eV, the mean ε₂, smoothed by 0.1 eV, has peaks of 8.3 at 3.9 eV, 2.0 at 5.1 eV, 5.9 at 6.2 eV and 2.4 at 8.3 eV.", "The remaining notes are on the crystal's structure and ground state.", "Its volume ends 5% smaller than in the measured structure from which it began. The calculation leaves out thermal and zero-point expansion."]}, "run_times": {"this_property": ["HSE06 single point with band energies (68 atoms, 12 k-points, bands at 6 k-points): 1.8 min on 32 vCPUs (Intel Xeon).", "r²SCAN+rVV10 single point with independent-particle optics (68 atoms, 24 k-points, 12-point k-mesh for the optics, 297 bands, k·p interpolation between the k-points): 2.0 min on 16 vCPUs (Intel Xeon).", "r²SCAN+rVV10 single point with independent-particle optics (68 atoms, 24 k-points, 1 k-point for the optics, 99 empty bands): 52 s on 16 vCPUs (Intel Xeon).", "Together these used 1.7 vCPU-hours."]}}